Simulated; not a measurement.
{"formula": "C30H24MnN4O8", "space_group": "P-1", "property": "electric field gradients and quadrupole couplings", "method": {"name": "r²SCAN+rVV10", "program": "dft", "known_error": "In our tests on 74 crystals, none a known magnet or with a U, 83 quadrupole couplings lay typically 10% from the measured ones, but small ones can be far off, and in four salts with nearly degenerate d orbitals Fe's Mössbauer splittings were mostly 1.6 to 3 times too large."}, "notes": ["The gradients are for atoms at rest. Vzz is the tensor's principal value of largest size. A coupling is the size of eQVzz/h, for the isotope's tabulated quadrupole moment Q (Stone, IAEA, INDC(NDS)-0833, 2021). A site's number counts its element's sites in the structure's order.", "The gradients are those of the magnetic state, whose order, uneven filling of the orbitals or slight distortion can give a site a gradient or an asymmetry that the structure's symmetry forbids. Where it makes a site's atoms differ, the largest is given. An NQR line leaves out the hyperfine field of that order, which would split it.", "Our tests had no ²H, and no ¹⁴N in a molecule. Where water or a CH₃, NH₃ or NH₄ group turns, a measured coupling is an average, and can be far smaller.", "The remaining notes are on the crystal's structure and ground state.", "Without a U, the gap in r²SCAN+rVV10 of a compound with moments on an open d shell can be several times too narrow.", "r²SCAN+rVV10 can choose the wrong magnetic order, or give one to a crystal that really has none."], "caution": "Some of these results are doubtful; see the notes after them.", "values": {"sites": {"N1": {"Vzz_1e21_V_per_m2": -7.65, "asymmetry": 0.23, "isotope": "14N", "quadrupole_coupling_size_MHz": 3.78, "highest_NQR_line_MHz": 3.05}, "N2": {"Vzz_1e21_V_per_m2": -5.38, "asymmetry": 0.39, "isotope": "14N", "quadrupole_coupling_size_MHz": 2.66, "highest_NQR_line_MHz": 2.26}, "H1": {"Vzz_1e21_V_per_m2": 2.76, "asymmetry": 0.09, "isotope": "2H", "quadrupole_coupling_size_MHz": 0.19, "highest_NQR_line_MHz": 0.147}, "H2": {"Vzz_1e21_V_per_m2": 2.95, "asymmetry": 0.19, "isotope": "2H", "quadrupole_coupling_size_MHz": 0.204, "highest_NQR_line_MHz": 0.162}, "H3": {"Vzz_1e21_V_per_m2": 2.81, "asymmetry": 0.06, "isotope": "2H", "quadrupole_coupling_size_MHz": 0.194, "highest_NQR_line_MHz": 0.149}, "H4": {"Vzz_1e21_V_per_m2": 3.09, "asymmetry": 0.13, "isotope": "2H", "quadrupole_coupling_size_MHz": 0.213, "highest_NQR_line_MHz": 0.167}, "H5": {"Vzz_1e21_V_per_m2": 2.88, "asymmetry": 0.07, "isotope": "2H", "quadrupole_coupling_size_MHz": 0.199, "highest_NQR_line_MHz": 0.153}, "H6": {"Vzz_1e21_V_per_m2": 2.92, "asymmetry": 0.09, "isotope": "2H", "quadrupole_coupling_size_MHz": 0.202, "highest_NQR_line_MHz": 0.156}, "H7": {"Vzz_1e21_V_per_m2": 2.77, "asymmetry": 0.07, "isotope": "2H", "quadrupole_coupling_size_MHz": 0.191, "highest_NQR_line_MHz": 0.147}, "H8": {"Vzz_1e21_V_per_m2": 2.87, "asymmetry": 0.05, "isotope": "2H", "quadrupole_coupling_size_MHz": 0.198, "highest_NQR_line_MHz": 0.151}, "H9": {"Vzz_1e21_V_per_m2": 2.97, "asymmetry": 0.12, "isotope": "2H", "quadrupole_coupling_size_MHz": 0.205, "highest_NQR_line_MHz": 0.16}, "H10": {"Vzz_1e21_V_per_m2": 2.82, "asymmetry": 0.07, "isotope": "2H", "quadrupole_coupling_size_MHz": 0.195, "highest_NQR_line_MHz": 0.149}, "H11": {"Vzz_1e21_V_per_m2": 2.86, "asymmetry": 0.09, "isotope": "2H", "quadrupole_coupling_size_MHz": 0.198, "highest_NQR_line_MHz": 0.153}, "H12": {"Vzz_1e21_V_per_m2": 2.86, "asymmetry": 0.07, "isotope": "2H", "quadrupole_coupling_size_MHz": 0.198, "highest_NQR_line_MHz": 0.152}, "Mn": {"Vzz_1e21_V_per_m2": 2.22, "asymmetry": 0.74, "Vzz_axis": "at 63° to its shortest bond (to O)", "isotope": "55Mn", "quadrupole_coupling_size_MHz": 17.7, "highest_NQR_line_MHz": 4.9}, "C1": {"Vzz_1e21_V_per_m2": 3.28, "asymmetry": 0.35}, "C2": {"Vzz_1e21_V_per_m2": 2.94, "asymmetry": 0.77}, "C3": {"Vzz_1e21_V_per_m2": 2.91, "asymmetry": 0.1}, "C4": {"Vzz_1e21_V_per_m2": 3.02, "asymmetry": 0.09}, "C5": {"Vzz_1e21_V_per_m2": 3.01, "asymmetry": 0.78}, "C6": {"Vzz_1e21_V_per_m2": 2.39, "asymmetry": 0.4}, "C7": {"Vzz_1e21_V_per_m2": 3.24, "asymmetry": 0.1}, "C8": {"Vzz_1e21_V_per_m2": 2.9, "asymmetry": 0.85}, "C9": {"Vzz_1e21_V_per_m2": -2.92, "asymmetry": 0.34}, "C10": {"Vzz_1e21_V_per_m2": 2.91, "asymmetry": 0.07}, "C11": {"Vzz_1e21_V_per_m2": 1.86, "asymmetry": 0.43}, "C12": {"Vzz_1e21_V_per_m2": 1.67, "asymmetry": 0.56}, "C13": {"Vzz_1e21_V_per_m2": 3.58, "asymmetry": 0.23}, "C14": {"Vzz_1e21_V_per_m2": 2.91, "asymmetry": 0.3}, "C15": {"Vzz_1e21_V_per_m2": 3.67, "asymmetry": 0.26}, "O1": {"Vzz_1e21_V_per_m2": -11.3, "asymmetry": 0.86, "isotope": "17O", "quadrupole_coupling_size_MHz": 7.0, "highest_NQR_line_MHz": 1.89}, "O2": {"Vzz_1e21_V_per_m2": -12.6, "asymmetry": 0.83, "isotope": "17O", "quadrupole_coupling_size_MHz": 7.82, "highest_NQR_line_MHz": 2.13}, "O3": {"Vzz_1e21_V_per_m2": -12.0, "asymmetry": 0.7, "isotope": "17O", "quadrupole_coupling_size_MHz": 7.42, "highest_NQR_line_MHz": 2.06}, "O4": {"Vzz_1e21_V_per_m2": -12.5, "asymmetry": 0.42, "isotope": "17O", "quadrupole_coupling_size_MHz": 7.72, "highest_NQR_line_MHz": 2.24}}}, "structure": {"cell": {"a": 8.346, "b": 9.585, "c": 9.482, "alpha": 105.57, "beta": 103.68, "gamma": 109.32}, "sites": [["N", "2i", 0.0108, 0.816, 0.8056], ["N", "2i", 0.1848, 0.9235, 0.4687], ["H", "2i", 0.0654, 0.7341, 0.1712], ["H", "2i", 0.0669, 0.9209, 0.4016], ["H", "2i", 0.1683, 0.158, 0.3652], ["H", "2i", 0.1866, 0.1765, 0.8526], ["H", "2i", 0.1869, 0.3747, 0.5834], ["H", "2i", 0.1963, 0.5548, 0.7538], ["H", "2i", 0.192, 0.7727, 0.9575], ["H", "2i", 0.1742, 0.5304, 0.0667], ["H", "2i", 0.2851, 0.237, 0.0362], ["H", "2i", 0.412, 0.493, 0.2445], ["H", "2i", 0.4474, 0.085, 0.8487], ["H", "2i", 0.4602, 0.3438, 0.4723], ["Mn", "1a", 0, 0, 0], ["C", "2i", 0.0019, 0.5654, 0.5636], ["C", "2i", 0.0916, 0.2266, 0.3438], ["C", "2i", 0.101, 0.3495, 0.4663], ["C", "2i", 0.1093, 0.6113, 0.7198], ["C", "2i", 0.1094, 0.735, 0.8355], ["C", "2i", 0.1701, 0.7172, 0.248], ["C", "2i", 0.2322, 0.6051, 0.1906], ["C", "2i", 0.2491, 0.0207, 0.6229], ["C", "2i", 0.2453, 0.8121, 0.4082], ["C", "2i", 0.3671, 0.5835, 0.2907], ["C", "2i", 0.382, 0.7928, 0.511], ["C", "2i", 0.3935, 0.0066, 0.7263], ["C", "2i", 0.4055, 0.1272, 0.2118], ["C", "2i", 0.4395, 0.6755, 0.4488], ["C", "2i", 0.454, 0.8941, 0.6736], ["O", "2i", 0.167, 0.204, 0.9533], ["O", "2i", 0.1783, 0.1139, 0.6663], ["O", "2i", 0.2459, 0.0177, 0.1559], ["O", "2i", 0.4584, 0.2503, 0.1819]], "relaxed_in": "r²SCAN+rVV10", "starting_structure": "a measured one from the Crystallography Open Database"}, "ground_state": {"method": "r²SCAN+rVV10", "program": "dft", "energy_above_hull_meV_per_atom": 171, "magnetic_order": "ferromagnetic", "kind_of_order_is_decided_in_this_method": false}, "notes_on_the_results": {"notes": ["By Löwdin's projections, Mn's d orbitals hold 5.22 electrons, and dxy + dx²−y² − (dxz + dyz)/2 − dz² is +0.01, with z along the axis of Vzz. These counts move charge from anions to cations, so they compare only between sites with like neighbours, and to about 0.03 electron. A positive imbalance makes Vzz more positive, but uneven p orbitals, which aren't counted, often outweigh it.", "Where the asymmetry is near 1, Vzz's sign and axis say little.", "The remaining notes are on the crystal's structure and ground state.", "Its volume ends 5% smaller than in the measured structure from which it began. The calculation leaves out thermal and zero-point expansion.", "The magnetic order is undecided, since the lowest states are too close to rank with confidence. The spins lie 8.3 Å or more apart and hardly couple, so they would be paramagnetic at all but the lowest temperatures."]}, "run_times": {"this_property": ["r²SCAN+rVV10 single point with electric field gradients (67 atoms, 80 k-points, spin-polarised): 2.2 min on 16 vCPUs (AMD EPYC).", "r²SCAN+rVV10 single point (67 atoms, 80 k-points, spin-polarised): 2.6 min on 16 vCPUs (AMD EPYC).", "Together these used 77 vCPU-minutes."]}}